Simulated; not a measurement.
{"title": "InCH₃(g) → InCH₃*, on GaN(000-1)-2×2 with Ga adatoms", "sort": "adsorption of a growth species", "process": "epitaxy on GaN from the vapour, or its doping, pretreatment or contamination", "equation": "InCH₃(g) → InCH₃*", "surface": "GaN(000-1)-2×2 with Ga adatoms: the face that ends in N, with one adatom over a hollow and one rest atom in each 2×2 unit. It is clean. In the equation, * marks a group on the surface.", "molecules": ["monomethylindium"], "series": [{"series": "adsorption of a growth species, as the reaction changes (crystal: GaN; face: (000-1)-2×2 with metal adatoms; cover: none)", "what_changes": "the reaction", "here": "InCH₃(g) → InCH₃*"}, {"series": "adsorption of a growth species, as the face changes (reaction: InCH₃(g) → InCH₃*; crystal: GaN; cover: none)", "what_changes": "the face", "here": "(000-1)-2×2 with metal adatoms"}, {"series": "adsorption of a growth species, as the crystal changes (reaction: InCH₃(g) → InCH₃*; face: (000-1)-2×2 with metal adatoms; cover: none)", "what_changes": "the crystal", "here": "GaN"}], "method": {"slab": "The slab has 8 atomic layers, and was built at the bulk's r²SCAN+rVV10 lattice constants. Its lowest two layers are held, as is the underside's ending of H on three dangling bonds in four and NH₃ on the fourth. The top's reconstruction and cover were chosen, and weren't tested against others. For this record DFT relaxed all but the 45 held atoms of the slab's 120 (Ga₅₁N₅₁H₁₈), in a periodic cell of 11.01 by 11.01 Å at 120° (1.05 nm²) that is 27.5 Å high.", "dft": "Plane-wave PAW DFT in our DFT code, with a cutoff of 510 eV (around which the plane waves fade out), a 2×2 mesh of k-points shifted from Γ by 0.5 and 0.5 of a step, Gaussian smearing of 0.02 eV and a dipole correction. Each gas is one molecule in a box, at the same cutoff. Structures were converged on r²SCAN+rVV10's own forces, to 0.03 eV/Å unless a doubt says otherwise, by our optimiser, in which a learned potential only chooses the next point. Each energy is then a single point with a search for lower electronic states, magnetic ones included. The values in HSE06-D3(BJ), rev-vdW-DF2, RPBE and ωB97M-V are such single points on r²SCAN+rVV10's structures, and not those methods' own minima or saddles. RPBE has no dispersion term, so can put a state that dispersion binds, as it does a large adsorbed molecule, far too high.", "search": "Where a state's sites or forms were searched, that was done with the potential PET-MAD (PET-MAD-S 1.6, learned from r²SCAN without spin), with D3(BJ) added. DFT relaxed the lowest few, and its lowest is given, passing over any that were seen to have split or swapped atoms. A lower form may exist. The potential also began with the molecule inside the surface's bonds, and from the forms that like molecules took on like faces."}, "known_errors": ["This sort of step hasn't been checked against measurements. Where 17 of our saddles' energies from the gas were set against experiments, mostly for small molecules on silicon and metals, r²SCAN+rVV10 was off by 0.38 eV on average (70% of their mean size), and too low in 16. On the same structures the error was 0.30 eV (55%) in rev-vdW-DF2, 0.28 eV (51%) in RPBE.", "On our structures, mostly of non-metals, VASP's single points repeated 133 of r²SCAN+rVV10's barriers to 0.008 eV on average (1% of their mean size), and 159 reaction energies to 0.012 eV (1%). A finer k-mesh moved such values by under 0.01 eV on average (under 1%), and by 0.17 eV at most.", "Energies are electronic ones, extrapolated to no smearing, with no zero-point, thermal or entropy terms and no spin–orbit coupling. They hold for this slab and coverage, and the slab's size wasn't varied for this case."], "doubts": ["Some of these results are doubtful; see the notes after them."], "values": [{"quantity": "adsorption energy", "definition": "The energy with the molecule in the lowest place that was found, less that of the surface and the molecule apart, so it's negative where it binds. No path from the gas was calculated. Forms in which its metal takes a lattice atom's site, or its ligand passes to the surface, can lie lower, and were passed over.", "eV": {"r²SCAN+rVV10": -3.14, "HSE06-D3(BJ)": -3.36, "rev-vdW-DF2": -2.89, "RPBE": -2.26}, "agreement": "The slab's 3 methods with dispersion agree on the sign, and span 0.47 eV, or 15% of r²SCAN+rVV10's value. RPBE, without dispersion, has the same sign as r²SCAN+rVV10."}], "notes": ["HSE06-D3(BJ)'s values are less sure, since the program warned of the state “InCH₃ on the surface” (dispersion reference change)."], "states": {"about": "All of these are r²SCAN+rVV10's, unless a key names another method. An atom's number is its place in the cell, and a bonded neighbour is any atom within about 1.3 times the sum of the covalent radii, which at a saddle can be a mere contact. A slab's gap and edges are those of the whole thin slab at its k-points, surface states and underside included, so they aren't the material's own. Those points omit Γ, so they can overstate even the slab's gap, and serve only to compare states. Where a molecule has no bound empty level, its LUMO is a state of its box. The dipole is the whole cell's, and is positive where its positive end is on top.", "each": [{"state": "the surface", "formula": "Ga₅₁N₅₁H₁₈", "forms_relaxed_by_dft": 1, "gap_eV": {"r²SCAN+rVV10": 1.22, "HSE06-D3(BJ)": 1.91}, "band_edges_from_the_vacuum_eV": {"r²SCAN+rVV10": {"highest_filled": -5.01, "lowest_empty": -3.79}, "HSE06-D3(BJ)": {"highest_filled": -5.22, "lowest_empty": -3.31}}, "dipole_e_Å": -0.21}, {"state": "InCH₃ in the gas", "formula": "InCH₃", "bonded_neighbours_Å": {"In1": "C2 2.23", "C2": "H4 1.09, H5 1.09, H3 1.09, In1 2.23"}, "bader_charges_e": {"In1": 0.51, "C2": -0.44}, "homo_lumo_gap_eV": {"r²SCAN+rVV10": 2.76, "HSE06-D3(BJ)": 3.22}}, {"state": "InCH₃ on the surface", "formula": "Ga₅₁InCH₂₁N₅₁", "forms_relaxed_by_dft": 9, "bonded_neighbours_Å": {"In121": "C122 2.14, N3 2.29, N2 2.29, N12 2.30", "C122": "H124 1.09, H125 1.09, H123 1.09, In121 2.14"}, "bader_charges_e": {"In121": 1.41, "C122": -0.34}, "gap_eV": {"r²SCAN+rVV10": 1.16, "HSE06-D3(BJ)": 1.87}, "band_edges_from_the_vacuum_eV": {"r²SCAN+rVV10": {"highest_filled": -4.86, "lowest_empty": -3.7}, "HSE06-D3(BJ)": {"highest_filled": -5.18, "lowest_empty": -3.31}}, "dipole_e_Å": -0.17, "positions_Å": "N2 7.47 -0.01 16.73; N3 10.04 1.47 16.73; N12 10.01 -1.45 16.63; In121 9.19 -0.03 18.24; C122 9.34 -0.27 20.36; H123 9.87 -1.20 20.57; H124 9.88 0.57 20.77; H125 8.34 -0.30 20.78"}]}, "notes_on_the_results": {"doubts": ["With the molecule on it, the slab's own N2–Ga118 and N3–Ga118 parted, so the adsorption energy includes that opening."]}, "run_times": ["relaxations with the learned potential PET-MAD and D3(BJ), 4 runs (125 atoms): 113 to 288 s each on 8 vCPUs (AMD EPYC, Intel Xeon).", "r²SCAN+rVV10 relaxation in our DFT code, with the learned potential PET-MAD choosing the steps, 10 runs (120 to 125 atoms): 66 to 450 s each on 16 vCPUs (AMD EPYC, Intel Xeon).", "r²SCAN+rVV10 single point in our DFT code, with a search for lower electronic states, 10 runs (120 to 125 atoms): 99 to 582 s each on 16 vCPUs (AMD EPYC, Intel Xeon).", "rev-vdW-DF2 single point in our DFT code, with a search for lower electronic states, 2 runs (120 to 125 atoms): 103 to 136 s each on 16 vCPUs (AMD EPYC).", "RPBE single point in our DFT code, with a search for lower electronic states, 2 runs (120 to 125 atoms): 103 to 549 s each on 16 vCPUs (AMD EPYC, Intel Xeon).", "HSE06-D3(BJ) single point in our DFT code, with a search for lower electronic states (120 atoms): 976 s on 16 vCPUs (AMD EPYC).", "ωB97M-V single point in our DFT code, with a search for lower electronic states (120 atoms): 1,867 s on 16 vCPUs (AMD EPYC).", "r²SCAN+rVV10 relaxation of a molecule in our DFT code, with the learned potential PET-MAD choosing the steps (5 atoms): 15 s on 8 vCPUs (AMD EPYC).", "r²SCAN+rVV10 single point of a molecule in our DFT code, with a search for lower electronic states (5 atoms): 22 s on 8 vCPUs (AMD EPYC).", "rev-vdW-DF2 single point of a molecule in our DFT code, with a search for lower electronic states (5 atoms): 11 s on 8 vCPUs (AMD EPYC).", "RPBE single point of a molecule in our DFT code, with a search for lower electronic states (5 atoms): 6 s on 8 vCPUs (AMD EPYC).", "HSE06-D3(BJ) single point of a molecule in our DFT code, with a search for lower electronic states (5 atoms): 13 s on 8 vCPUs (AMD EPYC).", "ωB97M-V single point of a molecule in our DFT code, with a search for lower electronic states (5 atoms): 35 s on 8 vCPUs (AMD EPYC).", "HSE06-D3(BJ) single point in our DFT code, with a search for lower electronic states (125 atoms): 37 s on one H100."]}